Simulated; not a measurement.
{"formula": "C6H7NO2", "space_group": "P-1", "property": "effective masses", "method": {"name": "r²SCAN+rVV10 without spin–orbit coupling or phonons, as the bare bands' conductivity masses, averaged over each edge's carriers at 300 K", "program": "The DFT code and BoltzTraP2 26.3.1"}, "notes": ["A carrier's mass is the harmonic mean over directions.", "The distance to the next band is the least at one k-point, among the states within 0.1 eV of the edge.", "Values are capped at 50 mₑ. A heavier mass is only rough, and the interpolation's noise can make it far too light.", "Coordinates of k are in the reciprocal axes of the conventional cell.", "The remaining notes are on the crystal's structure and ground state.", "In a crystal of molecules, the gap in r²SCAN+rVV10 was typically 35 to 45% narrower than by G₀W₀ in our tests."], "caution": "Some of these results are doubtful; see the notes after them.", "values": {"electron_mass_mₑ": 3.1, "electron_masses_by_direction_mₑ": {"at 31° from b": 1.4, "at 37° from the normal to the ac plane": 4.0, "at 3° from the normal to the ab plane": "over 50"}, "electron_density_of_states_mass_mₑ": 4.4, "effective_density_of_conduction_states_at_300_K_per_cm3": 2.3e+20, "conduction_bottom_at": "Γ", "distance_to_the_next_conduction_band_eV": 0.3, "hole_mass_mₑ": 3.4, "hole_masses_by_direction_mₑ": {"at 20° from c": 2.1, "at 13° from the normal to the bc plane": 4.7, "at 12° from b": 5.5}, "hole_density_of_states_mass_mₑ": 3.5, "effective_density_of_valence_states_at_300_K_per_cm3": 1.7e+20, "valence_top_at": "zone-boundary point k = (0.5, 0, 0.5)", "distance_to_the_next_valence_band_eV": 0.19}, "structure": {"cell": {"a": 6.229, "b": 6.771, "c": 7.525, "alpha": 84.8, "beta": 69.85, "gamma": 66.7}, "sites": [["C", "2i", 0.0315, 0.2066, 0.1704], ["C", "2i", 0.0675, 0.2247, 0.9781], ["C", "2i", 0.1775, 0.1991, 0.4464], ["C", "2i", 0.2032, 0.226, 0.2391], ["C", "2i", 0.4041, 0.2631, 0.1103], ["C", "2i", 0.428, 0.2753, 0.9202], ["H", "2i", 0.0627, 0.7869, 0.082], ["H", "2i", 0.1285, 0.8208, 0.7335], ["H", "2i", 0.1603, 0.5871, 0.4583], ["H", "2i", 0.2675, 0.0268, 0.4672], ["H", "2i", 0.2879, 0.2892, 0.6295], ["H", "2i", 0.4142, 0.7017, 0.1846], ["H", "2i", 0.4597, 0.719, 0.8413], ["O", "2i", 0.0706, 0.7388, 0.4352], ["O", "2i", 0.2978, 0.3148, 0.4924], ["N", "2i", 0.2627, 0.2565, 0.8544]], "relaxed_in": "r²SCAN+rVV10", "starting_structure": "a measured one from the Crystallography Open Database"}, "ground_state": {"method": "r²SCAN+rVV10", "program": "dft", "energy_above_hull_meV_per_atom": 205, "magnetic_order": "none"}, "notes_on_the_results": {"notes": ["Electrons, whose edge lies at Γ: 1.40 mₑ at 31° from b, 4.00 at 37° from the normal to the ac plane and 55 at 3° from the normal to the ab plane, with a harmonic mean of 3.05. Their density-of-states mass, with all bands and valleys, is 4.42 mₑ. At the edge's own wavevector, the next band lies 0.62 eV higher. Among the states within 0.1 eV of the edge, that vertical distance falls to about 0.30 eV.", "HSE06 puts the valence top near k = (0.43, 0.41, 0.66), so the holes' masses may differ from these.", "The remaining notes are on the crystal's structure and ground state.", "Its volume ends 5% smaller than in the measured structure from which it began. The calculation leaves out thermal and zero-point expansion.", "Another structure of this formula, a measured one (COD 2238639) in space group P2_1/c, made of separate C₆H₇O₂N molecules whose atoms are bonded differently, lies 73 meV per atom below the crystal."], "on_the_method": {"known_error": "We have no test on crystals of molecules or on bands as narrow as its electrons' and holes', whose masses depend strongly on the functional, and whose real carriers often hop as small polarons."}}, "run_times": {"this_property": ["r²SCAN+rVV10 single point with band energies, 5 runs (32 atoms, 48 k-points): from 17 s (bands at 106 k-points) to 34 s (bands at 320 k-points) on 16 vCPUs (Intel Xeon), summing to 2.1 min.", "BoltzTraP2, band interpolation and Boltzmann transport (32 atoms, 6 bands, 629 irreducible k-points): 9 s on 4 vCPUs (AMD EPYC).", "Together these used 35 vCPU-minutes."]}}